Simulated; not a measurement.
{"formula": "Sr3AgAl3", "space_group": "C2/m", "property": "optical response and colour of a metal", "method": {"name": "r²SCAN", "program": "dft", "known_error": "In our tests on 21 metals, its reflectance near 633 nm missed the measured one by 4 percentage points in the median, but by 19 to 28 in copper, TiN and AuAl₂, and in an earlier test by 38 in VN."}, "notes": ["The spectrum is that of independent particles, without local fields or spin–orbit coupling. The free electrons' damping isn't calculated, but taken as 0.1 eV. The transitions between bands are smeared by 0.1 eV, and their lifetimes, which would smooth peaks and dips, are left out.", "A reflectance is a flat surface's at normal incidence, and the colour is that of its mirror reflection in daylight. They and ε are means over polarisations. The film is free-standing and has that mean ε, and the sunlight is AM1.5G. The sphere is far smaller than the wavelength, and a value for a range is a mean over photon energy.", "The lowest plasmon is taken as the first energy at which ε₁ rises through zero with an ε₂ under 2, or under 5 if that zero is sharp. The strongest peak of energy loss can lie far higher. Over 8 eV ε₁ often grazes zero, so the plasmon can be many eV wide, and another zero could have counted. Its energy hasn't been tested against measurement."], "values": {"unscreened_plasma_energy_of_free_electrons_eV": 2.65, "least_unscreened_plasma_energy_over_polarisations_eV": 1.85, "polarisation_of_plasmon_and_onset": "in the direction in which the crystal conducts best", "lowest_plasmon_eV": 10.58, "interband_onset_eV": null, "reflectance_percent": {"450 nm": 52, "550 nm": 49, "633 nm": 53, "650 nm": 54}, "permittivity_at_633_nm": {"ε1": -3.7, "ε2": 13}, "interband_ε2": {"0.5 eV": 57, "0.75 eV": 34, "1 eV": 23, "1.25 eV": 21, "1.5 eV": 19, "2 eV": 13, "3 eV": 6.8, "5 eV": 4.0}, "plasmonic_quality_−ε1/ε2_at_633_nm": 0.29, "colour_CIELAB": {"L*": 76, "a*": 2, "b*": 0, "C*": 2}, "sunlight_absorbed_by_an_opaque_piece_percent": 43, "daylight_through_a_10_nm_film_percent": 36, "width_of_hyperbolic_range_eV": 0.0, "absorption_of_a_small_sphere_in_water_um2_per_um3": {"400 to 700 nm": 27, "700 to 1350 nm": 7.5}, "mean_interband_ε2_from_800_to_2500_nm": 28}, "structure": {"cell": {"a": 11.318, "b": 4.949, "c": 15.75, "beta": 109.62}, "sites": [["Sr", "4i", 0.0267, 0, 0.2674], ["Sr", "4i", 0.1812, 0, 0.5758], ["Sr", "4i", 0.3439, 0, 0.8829], ["Ag", "4i", 0.3496, 0, 0.0993], ["Al", "4i", 0.0932, 0, 0.9623], ["Al", "4i", 0.3282, 0, 0.2655], ["Al", "4i", 0.4853, 0, 0.58]], "relaxed_in": "r²SCAN", "starting_structure": "a calculated one from the Alexandria database"}, "ground_state": {"method": "r²SCAN", "program": "dft", "energy_above_hull_meV_per_atom": 75, "magnetic_order": "none"}, "notes_on_the_results": {"notes": ["The free electrons' plasma energy is 2.65 eV (3.0 at 6° from c, 2.9 along b and 1.9 nearly perpendicular to the bc plane). The plasmon is given for light polarised in the direction in which the crystal conducts best. With the transitions between bands, the lowest plasmon lies at 10.58 eV, where that polarisation's ε₁ rises through zero and ε₂, with the free electrons' part, is 0.45.", "For light polarised in the direction in which the crystal conducts best, the ε₂ of the transitions between bands is already over 1 at 0.3 eV, the lowest energy that is looked at, so no onset is given. A clear window, in which it stays under 1 just above the plasmon, is looked for only where the plasmon lies under 5 eV.", "At 633 nm, depending on the polarisation, the reflectance runs from 48 to 56%, a contrast of 8 points.", "The absorption of a small sphere of it in water has no strong, clear peak between 0.5 and 5 eV, but rises to 99 μm² per μm³ by 5 eV. The sphere's plasmon needs ε₁ near −3.5 and a small ε₂.", "From 0.3 eV, the lowest energy that is looked at, to 0.87 eV, ε₁ is negative for one polarisation and positive for another, and that is the widest of several such stretches. But to count as hyperbolic it has to be larger in size than ε₂ in both, and no such range is 0.05 eV wide. Within that stretch it comes nearest at 0.48 eV, where ε is −40 + 47i along b and 12 + 54i at 9° from a."]}, "run_times": {"this_property": ["r²SCAN single point with independent-particle optics (14 atoms, 144 k-points, 202 bands, k·p interpolation between the k-points): 51 s on 16 vCPUs (AMD EPYC)."]}}